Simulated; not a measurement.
{"formula": "NaNpO4", "space_group": "Cmmm", "property": "elastic stiffness", "method": {"name": "r²SCAN, from the stresses under small strains with the atoms relaxed, at 0 K", "program": "dft", "known_error": "In our tests of r²SCAN on semiconductors and insulators without moments, the bulk modulus was typically 6% from the measured one (167 crystals), and the shear modulus 4%, mostly too high (57)."}, "notes": ["The values leave out spin–orbit coupling.", "The remaining notes are on the crystal's structure and ground state.", "Where empty 5f levels set the gap, that in r²SCAN can be far narrower than a hybrid functional's, and we haven't tested it against measurement.", "With spin–orbit coupling a gap in r²SCAN is usually too narrow, so it needn't be nearer the real one than the gap without."], "caution": "Some of these results are doubtful; see the notes after them.", "values": {"bulk_modulus_GPa": null, "shear_modulus_GPa": null, "young_modulus_GPa": null, "poisson_ratio": null, "elastically_stable": null, "elastic_constants_GPa": null, "density_g_per_cm3": 6.3}, "structure": {"cell": {"a": 6.868, "b": 7.188, "c": 3.461}, "sites": [["Na", "2a", 0, 0, 0], ["Np", "2c", 0.5, 0, 0.5], ["O", "4h", 0.2353, 0, 0.5], ["O", "4i", 0, 0.3272, 0]], "relaxed_in": "r²SCAN", "starting_structure": "a calculated one from the Alexandria database"}, "ground_state": {"method": "r²SCAN", "program": "dft", "energy_above_hull_meV_per_atom": 68, "magnetic_order": "none"}, "notes_on_the_results": {"notes": ["A strain of about 1% moves atoms by up to 0.16 Å, and that cell ends about 3 meV per atom below the relaxed crystal. So the crystal is unstable, or only a small barrier keeps it from a lower structure, and there are no reliable elastic constants. Atoms of the site O2, counting that element's sites in the structure's order, move furthest, one of them roughly along c, under the strain ε₁ = +1%, ε₄ = +1.5% (x along a and y in the plane of a and b).", "A linear fit to the stresses all the same gives, in GPa, C₁₁ = 100, C₁₂ = 8.9, C₁₃ = 36.6, C₂₂ = 85.1, C₂₃ = 29.4, C₃₃ = 338, C₄₄ = −38.4, C₅₅ = 48.7, C₆₆ = 7.5 (atoms relaxed under strains of about 1%, x along a and y in the plane of a and b). By those the crystal would be mechanically unstable, but such a fit can't show that it is. These numbers may be far off, and don't count as results.", "That fit includes the lower structure's stress, so its numbers aren't this crystal's."]}, "run_times": {"this_property": ["r²SCAN relaxation in a fixed cell for the elastic constants, 5 runs (6 atoms, 216 k-points): from 22 s to 2.3 min (both of those: 5 steps) on 4 vCPUs, summing to 6.4 min.", "r²SCAN relaxation in a fixed cell for the elastic constants (6 atoms, 216 k-points, 8 steps): 16 s on 16 vCPUs (AMD EPYC).", "Together these used 30 vCPU-minutes."]}}